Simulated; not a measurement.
{"formula": "La4Pt2Au3", "space_group": "P-3m1", "property": "electric field gradients and quadrupole couplings", "method": {"name": "r²SCAN", "program": "dft", "known_error": "These runs use's own PAW data, which differ from the ground state's."}, "notes": ["The gradients are for atoms at rest. Vzz is the tensor's principal value of largest size. A coupling is the size of eQVzz/h, for the isotope's tabulated quadrupole moment Q (Stone, IAEA, INDC(NDS)-0833, 2021). A site's number counts its element's sites in the structure's order.", "Spin–orbit coupling is left out, which can move the gradients at and beside Pt and Au. In our tests it moved some heavy elements' by next to nothing, and Bi's in Bi₂Se₃ by over half.", "We haven't compared a gradient at Pt with measurement, so the known error doesn't cover it."], "caution": "Some of these results are doubtful; see the notes after them.", "structure": {"cell": {"a": 4.951, "c": 10.48}, "sites": [["La", "2c", 0, 0, 0.3391], ["La", "2d", "1/3", "2/3", 0.117], ["Pt", "2d", "1/3", "2/3", 0.8056], ["Au", "1a", 0, 0, 0], ["Au", "2d", "1/3", "2/3", 0.5065]], "relaxed_in": "r²SCAN", "starting_structure": "a calculated one from the Alexandria database"}, "values": {"sites": {"La1": {"Vzz_1e21_V_per_m2": 9.76, "asymmetry": 0.0, "isotope": "139La", "quadrupole_coupling_size_MHz": 48.6, "highest_NQR_line_MHz": 10.4}, "La2": {"Vzz_1e21_V_per_m2": 8.43, "asymmetry": 0.0, "isotope": "139La", "quadrupole_coupling_size_MHz": 42.0, "highest_NQR_line_MHz": 9.0}, "Pt": {"Vzz_1e21_V_per_m2": -12.1, "asymmetry": 0.0}, "Au1": {"Vzz_1e21_V_per_m2": -12.6, "asymmetry": 0.0, "Vzz_axis": "along c", "isotope": "197Au", "quadrupole_coupling_size_MHz": 167, "highest_NQR_line_MHz": 83.5}, "Au2": {"Vzz_1e21_V_per_m2": 16.0, "asymmetry": 0.0, "Vzz_axis": "along c (towards a neighbouring Pt)", "isotope": "197Au", "quadrupole_coupling_size_MHz": 212, "highest_NQR_line_MHz": 106}}}, "ground_state": {"method": "r²SCAN", "program": "dft", "energy_above_hull_meV_per_atom": 106, "magnetic_order": "none"}, "notes_on_the_results": {"notes": ["By Löwdin's projections in the DFT code, Au1's d orbitals hold 9.57 electrons, and dxy + dx²−y² − (dxz + dyz)/2 − dz² is −0.01, with z along the axis of Vzz; Au2's d orbitals hold 9.64 electrons, and dxy + dx²−y² − (dxz + dyz)/2 − dz² is −0.03, with z along the axis of Vzz. These counts move charge from anions to cations, so they compare only between sites with like neighbours, and to about 0.03 electron. A positive imbalance makes Vzz more positive, but uneven p orbitals, which aren't counted, often outweigh it.", "The gradient at Pt is what is left of large parts that cancel.", "The gradient at Au1 and Au2 is less sure than the known error says. Those of linear gold(I) were 11 to 38% too small, and those of square-planar gold(III) up to 1.9 mm/s off, most of all where the measured one is near zero.", "At La1, La2 and Pt, a coarser mesh of k-points may change the gradient by up to a quarter, or by 0.04 × 10²¹ V/m² where it is small."]}, "run_times": {"this_property": ["r²SCAN single point with electric field gradients (9 atoms, 1,944 k-points): 4.0 min on 4 vCPUs (Intel Xeon).", "r²SCAN single point with electric field gradients on a coarser k-mesh as a check (9 atoms, 882 k-points): 44 s on 4 vCPUs (Intel Xeon).", "r²SCAN single point (9 atoms, 500 k-points): 49 s on 4 vCPUs (Intel Xeon).", "Together these used 22 vCPU-minutes."]}}